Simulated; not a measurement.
{"property": "core-level binding energies and their shifts (XPS)", "surface": "Mo(110), with half a layer of O in threefold hollows (2×1)", "species": "HCOOH (formic acid), after a reaction on the surface. It is split into CHO2 (bonded to the surface's Mo) and H (bonded to the surface's O). Within the adsorbate 1 O–H bond opened. Within the slab 1 Mo–O bond opened.", "structure_from": "r²SCAN+rVV10 in our DFT code relaxed it, after a search with a learned potential. That search was for the whole adsorbate and met this product on the way, so other products may lie lower, and the barrier to it wasn't calculated. In that functional it lies at -1.60 eV from the clean slab and the free adsorbate.", "series": ["Core levels of the products of the adsorption of the carboxylic acids, RCOOH, on Mo(110), with half a layer of O in threefold hollows (2×1), changing the group R", "Core levels of the products of the adsorption of HCOOH on metals with adsorbed O, changing the metal, with its usual cover of O", "Core levels of the products of the adsorption of HCOOH on the metals, nitrides and oxides that meet in selective deposition, changing the surface"], "slab": "The slab was cut from the bulk crystal, with 4 atomic layers. The lowest 2 are held at the bulk's places. Here its cell has 64 Mo, 10 O, C and 2 H in all, on 1.12 nm², which makes 0.89 of the added species per nm². The pattern of O is borrowed from W(110).", "definition": "A binding energy is the energy that takes one electron out of that atom's core shell, with the other electrons relaxed and the nuclei held, as in the main line of an X-ray photoelectron spectrum (XPS). It counts from the Fermi level. For a shift from a gas, the clean face's work function is added. A shift is this line less the other, so that a positive one is a higher binding energy. Its initial-state part is the change in the depth of the shell's Kohn–Sham level without a hole, and its final-state part is the rest, which is negative where the hole is better screened. Satellites, multiplets and vibrations are left out.", "method": "Plane-wave PAW DFT in VASP 6.6.1, in r²SCAN, RPBE and PBEsol, all on that one structure, with a cutoff of 450 eV, real-space projectors, Gaussian smearing of 0.15 eV, a Γ-centred 3×3 mesh, and the Coulomb kernel cut off across the vacuum. The PAW files are Mo_sv, O, C and H. Each energy is the difference of two self-consistent total energies, with and without the hole (ΔSCF). The hole is spherical and has no spin, and the rest of the core is frozen. The runs have no spin. The electron goes to the Fermi level. Our own classical correction, for a charge and its mirror image with the calculated dipole, takes out the repulsion of the hole's periodic images. Charges are Bader's, from critic2, and count the hole's own. They're only a rough guide to a shift, since a hole makes its atom's basin swell, and the border between two atoms of one element moves easily. So a species' gain of Bader electrons overstates what the hole draws from the slab, most of all where its atom is bonded to the surface. A bond here is a distance within about 0.4 Å of the sum of two covalent radii.", "scale": "The calculation gives only differences, so each functional is made to match one measured line of each element, which no shift depends on: O 1s at 539.9 eV in H2O gas (as given by Ozaki et al., 2016); C 1s at 290.84 eV in CH4 gas (as given by Wang and Chong, 2025); Mo 3d5/2 at 227.9 eV from the Fermi level in molybdenum (as given by the X-Ray Data Booklet).", "known_errors": "Our lab check was on faces of metals, clean and with atoms or small molecules. r²SCAN missed 19 measured shifts of the substrate's own top atoms by 0.07 eV on average, or 20% of their mean size (RPBE by 0.06 eV and PBEsol by 0.06 eV), and by 0.1 at most, and had the right sign in 15 of the 15 of 0.2 eV or more. It missed 34 binding energies by 0.20 eV on average, or 0.05% (RPBE by 0.26 eV and PBEsol by 0.27 eV), and by 0.7 at most. In a change of those from one species or surface to another it missed by 0.29 eV, or 23% of the changes' mean size. That met our own marks. On the molecules by which we chose the PAW files, r²SCAN's shifts differed on average from those of all-electron PySCF, whose whole core relaxes, by 0.03 eV for O (2%; 8 molecules; 0.05 eV in the final-state part alone), 0.05 eV for C (1%; 10 molecules; 0.03 eV in the final-state part alone) and 0.17 eV for Mo (3%; 4 molecules; 0.04 eV in the final-state part alone). In tests on Al, Cu or Ru, a line moved by 0.02 eV on average and 0.07 at most with the holes twice as far apart, at the same coverage (6 holes, in PBEsol); by 0.01 eV on average and 0.02 at most with a finer k-mesh (6 holes, in PBEsol); by 0.04 eV on average and 0.14 at most with a cutoff of 600 eV and exact projectors (6 holes, in r²SCAN). At the top of a tall species the holes' distance moved one by 0.11 eV. No thicker slab of a metal was tested. No shift of a surface species from a free molecule was checked against measurements, and such a one also has the error of the face's vacuum level. The lines are for this coverage, and include the field of the species in the other cells. In three PBEsol tests outside metals, a quarter of the coverage moved a line by 0.14 to 0.37 eV, or 14 to 27% of the species' change to the vacuum level. A line also depends on its structure: bonds 0.02 Å shorter moved one molecule's Hf 4f by 0.22 eV.", "substrate": {"about": "Its own lines are of a hole in a supercell of 64 atoms of the bulk crystal, at the slab's calculated lattice. The scales' crystals have lattices of their own, so even a pure metal's line can differ a little from the one that sets its scale.", "binding_energy_eV": {"Mo 3d5/2": {"r²SCAN": 227.9, "RPBE": 227.9, "PBEsol": 227.9}}, "clean_face's_work_function_eV": {"r²SCAN": 5.09, "RPBE": 4.9, "PBEsol": 5.16}, "work_function_with_the_species_in_r²SCAN_eV": 4.56}, "lines": [{"line": "O 1s", "atom": "O1", "which_is": "O in CHO2, bonded to C, and to 2 Mo of the surface", "atoms_like_it_with_itself": 1, "bond_lengths_ang": {"C": [1.27], "surface Mo": [2.18, 2.47]}, "height_over_the_clean_face's_outermost_heavy_atom_ang": 0.8, "binding_energy_eV": {"r²SCAN": 532.14, "RPBE": 532.05, "PBEsol": 532.19}, "shifts": [{"from": "free HCOOH's O bonded to C", "eV": {"r²SCAN": -1.64, "RPBE": -1.85, "PBEsol": -1.62}, "initial-state_part_in_r²SCAN_eV": 1.99, "final-state_part_in_r²SCAN_eV": -3.63}], "in_r²SCAN": {"bader_charge_without_and_with_the_hole_e": [-1.22, -0.76], "species'_gain_of_bader_electrons_with_the_hole": 0.58, "correction_for_the_hole's_images_already_included_eV": -0.01}}, {"line": "C 1s", "atom": "C2", "which_is": "C in CHO2, bonded to H and 2 O", "atoms_like_it_with_itself": 1, "bond_lengths_ang": {"H": [1.1], "O": [1.25, 1.27]}, "height_over_the_clean_face's_outermost_heavy_atom_ang": 1.5, "binding_energy_eV": {"r²SCAN": 287.06, "RPBE": 286.83, "PBEsol": 286.91}, "shifts": [{"from": "free HCOOH's C bonded to H and 2 O", "eV": {"r²SCAN": -3.58, "RPBE": -3.7, "PBEsol": -3.52}, "initial-state_part_in_r²SCAN_eV": 1.33, "final-state_part_in_r²SCAN_eV": -4.91}], "in_r²SCAN": {"bader_charge_without_and_with_the_hole_e": [1.62, 0.37], "species'_gain_of_bader_electrons_with_the_hole": 0.98, "correction_for_the_hole's_images_already_included_eV": 0.0}}, {"line": "O 1s", "atom": "O3", "which_is": "O in CHO2, bonded to C, and to Mo of the surface", "atoms_like_it_with_itself": 1, "bond_lengths_ang": {"C": [1.25], "surface Mo": [2.2]}, "hydrogen_bonds": ["accepted from O, 2.02 Å from the H"], "height_over_the_clean_face's_outermost_heavy_atom_ang": 0.9, "binding_energy_eV": {"r²SCAN": 532.16, "RPBE": 532.04, "PBEsol": 532.17}, "shifts": [{"from": "free HCOOH's O bonded to C", "eV": {"r²SCAN": -1.63, "RPBE": -1.86, "PBEsol": -1.63}, "initial-state_part_in_r²SCAN_eV": 1.97, "final-state_part_in_r²SCAN_eV": -3.6}], "in_r²SCAN": {"bader_charge_without_and_with_the_hole_e": [-1.24, -0.76], "species'_gain_of_bader_electrons_with_the_hole": 0.61, "correction_for_the_hole's_images_already_included_eV": -0.01}}, {"line": "Mo 3d5/2", "atom": "Mo4", "which_is": "surface Mo bonded to 2 O and 10 Mo, and to O of the species", "atoms_like_it_with_itself": 1, "bond_lengths_ang": {"O": [2.04, 2.06], "Mo": "2.62 to 3.17", "species O": [2.47]}, "height_over_the_clean_face's_outermost_heavy_atom_ang": -1.1, "binding_energy_eV": {"r²SCAN": 228.33, "RPBE": 228.28, "PBEsol": 228.28}, "shifts": [{"from": "the substrate's own line", "eV": {"r²SCAN": 0.43, "RPBE": 0.38, "PBEsol": 0.38}, "initial-state_part_in_r²SCAN_eV": 0.52, "final-state_part_in_r²SCAN_eV": -0.09}], "in_r²SCAN": {"bader_charge_without_and_with_the_hole_e": [0.72, 0.26], "correction_for_the_hole's_images_already_included_eV": 0.0}}, {"line": "O 1s", "atom": "O5", "which_is": "surface O bonded to H and 2 Mo", "atoms_like_it_with_itself": 1, "bond_lengths_ang": {"H": [0.97], "Mo": [2.09, 2.11]}, "hydrogen_bonds": ["donated to O, 2.02 Å from the H"], "height_over_the_clean_face's_outermost_heavy_atom_ang": 0.5, "binding_energy_eV": {"r²SCAN": 531.16, "RPBE": 531.2, "PBEsol": 531.3}, "in_r²SCAN": {"bader_charge_without_and_with_the_hole_e": [-1.22, -0.82], "correction_for_the_hole's_images_already_included_eV": -0.01}}, {"line": "Mo 3d5/2", "atom": "Mo6", "which_is": "surface Mo bonded to O and 10 Mo, and to O of the species", "atoms_like_it_with_itself": 1, "bond_lengths_ang": {"O": [2.07], "Mo": "2.62 to 3.28", "species O": [2.18]}, "height_over_the_clean_face's_outermost_heavy_atom_ang": -1.1, "binding_energy_eV": {"r²SCAN": 228.29, "RPBE": 228.23, "PBEsol": 228.23}, "shifts": [{"from": "the substrate's own line", "eV": {"r²SCAN": 0.39, "RPBE": 0.34, "PBEsol": 0.34}, "initial-state_part_in_r²SCAN_eV": 0.49, "final-state_part_in_r²SCAN_eV": -0.1}], "in_r²SCAN": {"bader_charge_without_and_with_the_hole_e": [0.59, 0.15], "correction_for_the_hole's_images_already_included_eV": 0.0}}, {"line": "Mo 3d5/2", "atom": "Mo7", "which_is": "surface Mo bonded to 10 Mo, and to O of the species", "atoms_like_it_with_itself": 1, "bond_lengths_ang": {"Mo": "2.56 to 3.22", "species O": [2.2]}, "height_over_the_clean_face's_outermost_heavy_atom_ang": -1.2, "binding_energy_eV": {"r²SCAN": 227.71, "RPBE": 227.7, "PBEsol": 227.7}, "shifts": [{"from": "the substrate's own line", "eV": {"r²SCAN": -0.19, "RPBE": -0.2, "PBEsol": -0.2}, "initial-state_part_in_r²SCAN_eV": -0.08, "final-state_part_in_r²SCAN_eV": -0.11}], "in_r²SCAN": {"bader_charge_without_and_with_the_hole_e": [0.25, -0.18], "correction_for_the_hole's_images_already_included_eV": 0.0}}], "agreement_of_the_functionals": {"shifts_whose_sign_they_agree_on": 6, "shifts_whose_sign_they_disagree_on": 0, "their_mean_span": "0.13 eV, or 10% of the shifts' mean size"}, "clean_face's_top_atoms'_binding_energies_in_r²SCAN_eV": ["O bonded to 3 Mo, 0.0 Å deep: 530.12", "Mo bonded to 2 O and 10 Mo, 1.1 Å deep: 228.29", "Mo bonded to O and 10 Mo, 1.2 Å deep: 228.05", "Mo bonded to 14 Mo, 3.4 Å deep: 228.01"], "structure": {"about": "In Å, with z along the outward normal. The atoms with lines are numbered, and the rest of the species and the slab's nearest atoms follow.", "cell_ang": [[10.891, 0.0, 0.0], [-3.63, 10.268, 0.0], [0.0, 0.0, 21.0]], "atoms": ["O1 0.00 0.00 0.00", "C2 0.02 1.09 0.65", "O3 0.15 2.23 0.13", "Mo4 -1.54 -0.24 -1.92", "O5 2.51 3.68 -0.30", "Mo6 1.08 -0.19 -1.88", "Mo7 0.10 2.44 -2.06", "H -0.10 1.03 1.73", "H 1.75 3.45 0.27", "O -2.97 0.72 -0.82", "O -2.05 -1.89 -0.80", "O 2.52 0.80 -0.77", "Mo 3.06 2.43 -1.87", "Mo 2.12 4.95 -1.94", "Mo -2.45 2.34 -1.96", "Mo -0.63 1.10 -4.17", "Mo 1.97 -2.65 -2.00", "Mo -0.67 4.96 -1.99", "Mo 1.20 3.68 -4.14", "Mo -2.45 -1.47 -4.15", "Mo -0.61 -2.80 -1.94", "Mo 0.26 -1.46 -4.18", "Mo 2.08 1.11 -4.13", "Mo 3.90 -0.18 -1.93", "Mo -4.38 -0.11 -2.00", "O 0.68 5.87 -0.80", "Mo -1.55 3.68 -4.23", "O 3.40 -1.82 -0.81", "Mo -3.47 -2.65 -2.00", "Mo 4.74 5.06 -2.01", "Mo -3.35 1.10 -4.15", "Mo 2.98 -1.44 -4.13"]}, "run_times": ["the ground state of a slab in VASP, in PBEsol and then RPBE and then r²SCAN (77 atoms): 2,430 s on 16 vCPUs (Intel Xeon).", "a core hole of a slab in VASP, in PBEsol and then RPBE and then r²SCAN, 7 runs (77 atoms): 1,969 to 5,155 s each on 16 vCPUs (AMD EPYC, Intel Xeon)."]}